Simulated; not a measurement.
{"formula": "C12H18BaN8O10", "space_group": "C2", "property": "second-order optical susceptibility", "method": {"name": "r²SCAN perturbation theory to third order, for the electrons at low frequency with the ions held, on the structure from r²SCAN+rVV10", "program": "The DFT code, with our own scripts for the figures over directions", "known_error": "In our tests on 17 crystals with gaps over 1.5 eV in r²SCAN, a main entry was typically 15% from the one measured with infrared light and at worst 3 times it, in NaNO₂, and small entries were far rougher."}, "notes": ["The response has local fields but no excitons, and keeps r²SCAN's own gap, which is about 3.3 eV on its k-mesh, though a mesh can miss the band edges.", "d is half of χ⁽²⁾, in Voigt's notation with x along a, y along b and z normal to both. Symmetry, and Kleinman's at low frequency, gives the entries that aren't listed, and all change sign in the inverted crystal.", "A powder's d is Kurtz and Perry's root mean square over orientations, which ignores phase matching. The largest d is a size, without its sign.", "Miller's ratio is the powder's d over the cube of the mean linear susceptibility.", "The groups that contain hydrogen are held in one orientation here. In a real crystal such groups often turn or are disordered, which can average their share of the effect away.", "The remaining notes are on the crystal's structure and ground state.", "The gap in r²SCAN+rVV10 is typically 20 to 30% too narrow, by our tests."], "structure": {"cell": {"a": 24.65, "b": 4.641, "c": 8.18, "beta": 103.92}, "sites": [["Ba", "2a", 0, 0.0157, 0], ["C", "4c", 0.0459, 0.4013, 0.3202], ["C", "4c", 0.0859, 0.5329, 0.4742], ["C", "4c", 0.1433, 0.579, 0.4379], ["C", "4c", 0.1857, 0.6966, 0.5834], ["C", "4c", 0.2228, 0.9868, 0.7855], ["C", "4c", 0.2387, 0.5977, 0.6521], ["O", "4c", 0.0213, 0.1706, 0.3399], ["O", "4c", 0.0408, 0.5307, 0.1826], ["O", "4c", 0.0831, 0.7609, 0.8668], ["O", "4c", 0.1218, 0.0471, 0.0711], ["O", "4c", 0.1677, 0.6765, 1.0123], ["N", "4c", 0.0897, 0.346, 0.6246], ["N", "4c", 0.1251, 0.8257, 0.9845], ["N", "4c", 0.1764, 0.9416, 0.668], ["N", "4c", 0.2386, 0.2845, 0.2203], ["H", "4c", 0.052, 0.243, 0.6153], ["H", "4c", 0.0683, 0.7403, 0.4991], ["H", "4c", 0.0971, 0.4721, 0.7322], ["H", "4c", 0.1215, 0.1871, 0.6368], ["H", "4c", 0.137, 0.7236, 0.3293], ["H", "4c", 0.1584, 0.3741, 0.3996], ["H", "4c", 0.199, 0.273, 0.1467], ["H", "4c", 0.2302, 0.161, 0.875], ["H", "4c", 0.2385, 0.9171, 0.3795]], "relaxed_in": "r²SCAN+rVV10", "starting_structure": "a measured one from the Crystallography Open Database"}, "values": {"powder_d_pm_per_V": 0.38, "largest_d_with_pump_and_harmonic_polarised_alike_pm_per_V": 0.6, "light_polarised_for_that_d": "at θ = 84° from z and φ = 145° from x", "d_pm_per_V": {"d16": -0.51, "d23": 0.33, "d14": 0.11, "d22": 0.01}, "refractive_indices_for_light_polarised": {"at θ = 44° from z and φ = 180° from x": 1.56, "along b": 1.621, "at θ = 46° from z and φ = 0° from x": 1.686}, "miller_ratio_pm_per_V": 0.086}, "ground_state": {"method": "r²SCAN+rVV10", "program": "dft", "energy_above_hull_meV_per_atom": 292, "magnetic_order": "none"}, "run_times": {"this_property": ["r²SCAN DFPT Raman tensors and χ⁽²⁾ with their ground state (49 atoms, 10 k-points, 30-point k-mesh for the density and further k-points of its own for the field's response): 3.1 min on 16 vCPUs (Intel Xeon)."]}}